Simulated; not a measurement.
{"formula": "TlTbTe2", "space_group": "R-3m", "property": "electronic permittivity and Born charges", "method": {"name": "HSE06 perturbation theory, with the ions held, on the structure from r²SCAN+rVV10", "program": "our DFT code", "known_error": "In our tests of HSE06 on 19 crystals without moments, the electronic permittivity was typically 2% from the measured one, and at worst 35% too low, but no tested crystal had 4f in the core."}, "notes": ["The indices and the reflectance, at normal incidence, hold well below the gap and above the vibrations, and the polarisability is by Clausius and Mossotti's relation. A single permittivity is a mean over directions, and the single index and the reflectance follow from the mean electronic permittivity. The principal indices are listed lowest first, and the birefringence is their spread.", "Tensors have x along a and y in the plane of a and b, and a Born tensor is that of the atom at its site's listed position, with a row for each direction of the field.", "The structure's stability wasn't tested in HSE06.", "The values leave out spin–orbit coupling.", "The remaining notes are on the crystal's structure and ground state.", "Tb is calculated as trivalent, with its 4f electrons held in the core, so their moment and levels are left out. Its PAW file is pslibrary's, regenerated with an added f projector that was set by agreement with VASP.", "Without spin–orbit coupling, a narrow gap in r²SCAN+rVV10 of a compound of Sb, Te, Hg or Tl can be too wide as well as too narrow.", "With spin–orbit coupling a gap in r²SCAN+rVV10 is usually too narrow, so it needn't be nearer the real one than the gap without.", "The ground state's values with spin–orbit coupling are our DFT code's without it, plus the changes that VASP finds in r²SCAN, since our DFT code can't add it with our PAW files that hold 4f electrons in the core."], "caution": "Some of these results are doubtful; see the notes after them.", "values": {"electronic_permittivity": 8.74, "refractive_index": 2.96, "principal_refractive_indices": [2.926, 2.926, 3.015], "birefringence": 0.089, "reflectance_below_the_gap": 0.244, "electronic_polarisability_Å3_per_formula_unit": 23.5, "electronic_permittivity_tensor": [[8.56, 0, 0], [0, 8.56, 0], [0, 0, 9.09]], "born_charges_e": [{"site": "Tl", "mean": 2.23, "tensor": [[1.76, 0, 0], [0, 1.76, 0], [0, 0, 3.19]]}, {"site": "Tb", "mean": 3.73, "tensor": [[4.26, 0, 0], [0, 4.26, 0], [0, 0, 2.67]]}, {"site": "Te", "mean": -2.98, "tensor": [[-3.01, 0, 0], [0, -3.01, 0], [0, 0, -2.93]]}]}, "structure": {"cell": {"a": 4.416, "c": 24.267}, "sites": [["Tl", "3a", 0, 0, 0], ["Tb", "3b", 0, 0, 0.5], ["Te", "6c", 0, 0, 0.2388]], "relaxed_in": "r²SCAN+rVV10", "starting_structure": "a calculated one from the Materials Project"}, "ground_state": {"method": "r²SCAN+rVV10", "program": "our DFT code", "energy_above_hull_meV_per_atom": 0, "magnetic_order_without_4f_moments": "none"}, "notes_on_the_results": {"notes": ["The field's first k-mesh was too coarse, so HSE06's response is from a finer one.", "Where the gap without exact exchange is narrow or closed, as it is here, HSE06's electronic permittivity can be far off.", "The remaining notes are on the crystal's structure and ground state.", "The ground state's band edges weren't searched for again with spin–orbit coupling, so its gap with that may be too wide."]}, "run_times": {"this_property": ["Our DFT code, HSE06 single point (4 atoms, 32 k-points): 11 s on 16 vCPUs (AMD EPYC).", "Our DFT code, HSE06 DFPT permittivity and Born charges with their ground state (4 atoms, 32 k-points): 1.7 min on 16 vCPUs (AMD EPYC).", "Our DFT code, HSE06 DFPT permittivity and Born charges with their ground state (4 atoms, 196 k-points, 256-point k-mesh for the field's response in a reduced basis, 2,160-point k-mesh for the sum of the electric susceptibility, 3×3×3 k-mesh for the exact exchange in that response): 15 min on 32 vCPUs (Intel Xeon).", "Our DFT code, r²SCAN DFPT permittivity and Born charges with their ground state, 2 runs (4 atoms): 28 s (32 k-points) and 2.3 min (108 k-points, 864-point k-mesh for the field's response in a reduced basis, 1,176-point k-mesh for the sum of the electric susceptibility) on 4 vCPUs (AMD EPYC).", "Together these used 8.5 vCPU-hours."]}}